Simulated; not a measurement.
{"formula": "ZnWO4", "space_group": "P2/c", "property": "point defect", "of": {"defect": "Zn vacancy"}, "method": {"name": "HSE06 supercell at one k-point, with the atoms held where r²SCAN left them after a search in PBEsol, and corrected for its size", "program": "VASP 6.6.1, with our DFT code for the band gap and the permittivities, and pydefect 0.10.1 for the correction", "known_error": "This sort of defect wasn't checked systematically, but donors' levels deeper than 0.1 eV were 0.3 eV from measured ones on average, and anion vacancies' 0.5 eV."}, "notes": ["Charges from +4 to −2 were calculated, in a supercell of 96 atoms whose images lie 11.0 Å apart. There, at one mean-value k-point, away from Γ, VASP relaxed 40 defect structures with PBEsol, and then, with r²SCAN, the best at each charge that the defect held. A relaxation stops, often at its first step in the second functional, once it is predicted to gain under 4 meV more in the first or 8 meV in the second, and that gain is counted. One that runs out of steps may have up to 50 meV left. The size correction (after Kumagai and Oba) uses a static permittivity of 14 to 22 by axis.", "VASP then ran HSE06 on six of the defect's structures and on the perfect cell, with the atoms held. Those are the states that were stable in r²SCAN or might become so, and the hybrid hasn't tested any other charge. The valence-band top is the perfect cell's highest level, moved by r²SCAN's step from its k-point to the true top, and the gap of 4.4 eV is HSE06's by our DFT code. These values leave out spin–orbit coupling, which hardly changes the ground state's gap.", "At a charge of 0 or above, the vacancy's holes can bond the anions around it in many ways. So further starting structures brought those anions together, or moved one towards the empty site. The most promising new structures, if any, were also relaxed in r²SCAN, and count where it finds them clearly lower. A still lower one isn't ruled out.", "Each charge's spin was chosen at a k-point that splits degenerate levels, and in PBEsol unless another came close there, so a higher one may be the true one. Only the nearest neighbours are listed, so longer bonds may be left out.", "The remaining notes are on the crystal's structure and ground state.", "In a wide-gap oxide of Ti, V, Nb, Ta, Mo or W, the gap in r²SCAN is typically 0 to 15% below the measured edge of absorption, by our tests."], "caution": "Some of these results are doubtful; see the notes after them.", "values": {"host_band_gap_eV": 4.39, "stable_charges": null, "transition_levels": [{"charges": "+3/+2", "above_valence_band_eV": 0.53, "below_conduction_band_eV": 3.85}, {"charges": "+2/-2", "above_valence_band_eV": null, "below_conduction_band_eV": null}]}, "structure": {"cell": {"a": 4.675, "b": 5.725, "c": 4.912, "beta": 90.56}, "sites": [["Zn", "2e", 0, 0.1795, 0.25], ["W", "2f", 0.5, 0.683, 0.25], ["O", "4g", 0.2438, 0.124, 0.5969], ["O", "4g", 0.2832, 0.394, 0.0635]], "relaxed_in": "r²SCAN", "starting_structure": "a measured one from the Crystallography Open Database"}, "ground_state": {"method": "r²SCAN", "program": "our DFT code", "energy_above_hull_meV_per_atom": 0, "magnetic_order": "none"}, "notes_on_the_results": {"notes": ["A hybrid can put a charge's structures and spins in another order than r²SCAN does, and tends to favour bonds between anions. So any other one that r²SCAN had relaxed was to be repeated too, if by r²SCAN's differences of energy it would come within 0.2 eV of being stable in HSE06, within 0.5 eV at a charge that HSE06 hadn't yet run, or within 0.8 eV where it has more such bonds than r²SCAN's choice. That added one run, at a charge of +2, but that changes none of the stable states. One further state at a charge of +1 was left out, since r²SCAN holds its carriers only loosely. It may be stable all the same.", "As the Fermi level rises through the gap, the defect's charge seems to go from +3 to +2, then −2. (+3/+2) lies 0.53 eV above the valence-band top and 3.85 eV below the conduction-band bottom. (+2/−2) isn't settled: at a charge of +1, a further electron may well be held like the one before it, but this method can't show by how much. Whatever that state's energy, the charges +2 and 0 cross 1.35 eV above the valence-band top and 3.03 eV below the conduction-band bottom. The charge of −2 may not be stable at all, since the state at a charge of +1 may lie lower.", "At a charge of −2, its 6 nearest O (at first 2.03 to 2.21 Å away) move about 0.1 Å outwards. At a charge of +2, with two unpaired electrons and 92% of the atoms' spin on two O, one O atom nearby moves 1.8 Å, into the empty site, and then has 1 O at 1.23 Å. At a charge of +3, with one unpaired electron and 75% of the atoms' spin on two O, one O atom nearby moves 2.1 Å, into the empty site, and then has 2 O at 1.35 to 1.37 Å.", "At a charge of +3, HSE06 leaves a force of 1.9 eV/Å, net of any in the perfect cell, on an atom, so that state might gain up to some tenths of an eV by relaxing.", "Where this defect's charge is +4, +3 or +2, an atom has left its site, or a carrier lies some way off, so the defect has no clear centre. The size correction's point charge is then put at whichever of several places, among the defect's parts, makes the correction largest. One point charge describes so extended a defect only roughly, so those energies and their levels are less sure.", "These further numbers aren't settled. By HSE06's own states, at +4, +3, +2, 0, −1 and −2, (+2/−2) lies 1.20 eV above the valence-band top.", "The study in r²SCAN has these doubts, which the hybrid hasn't tested. With the Fermi level at the valence-band top, W on Zn's site and a distant vacancy of W together may cost less, so there this vacancy may turn into such a pair.", "In the study in r²SCAN, the last hole at a charge of +3 is bound hardly more deeply, if at all, than one that traps itself in the perfect crystal, which gains 0.41 eV with its self-interaction avoided. So it may belong or pass to the host, and that charge may not be stable. In such a compound of W, HSE06's gap may be too wide as well as too narrow, and the levels' depths err with it.", "The remaining notes are on the crystal's structure and ground state.", "Learned potentials relaxed some other structures of this formula and put them higher, and DFT didn't calculate them, so one may still be lower."]}, "run_times": {"this_property": ["Our DFT code, r²SCAN single point (12 atoms, 72 k-points): 9 s on 4 vCPUs (Intel Xeon Platinum 8259CL).", "Our DFT code, HSE06 single point with band energies (12 atoms, 48 k-points, bands at 5 k-points): 36 s on 16 vCPUs (AMD EPYC).", "Our DFT code, r²SCAN single point with band energies (12 atoms, 160 k-points, bands at 4 k-points): 10 s on 4 vCPUs (Intel Xeon 6975P-C).", "Our DFT code, r²SCAN DFPT Γ-point phonons, permittivity and Born charges with their ground state (12 atoms, 72 k-points, further k-points of its own for the field's response): 55 s on 4 vCPUs (Intel Xeon 6975P-C).", "pydefect, finite-size charge corrections, 48 runs: 2 to 7 s each on 4 vCPUs, summing to 2.0 min.", "Its runs, timed or not, include those on the perfect crystal, and the semilocal search for the defect's structures."]}}